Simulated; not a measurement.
{"formula": "ZnPd2Se3", "space_group": "P-3m1", "property": "relaxed structure and formation energy", "method": {"name": "r²SCAN", "program": "dft", "known_error": "On compounds other than oxides and halides in our tests, it missed measured formation enthalpies by 0.06 eV per atom and volumes by 1.6% on average. Its competing phases and elements may have used any of our builds. Put on one zero, their energies agreed within 0.13 meV per atom in nine of ten, but about one magnetic run in fifty ended in another state."}, "notes": ["A learned potential took the relaxation's first steps, and DFT finished it. No distortion of lower symmetry was looked for, except any that an order of spins or orbitals brings, so the crystal may be unstable against one.", "The hull is built from a list of measured and predicted phases of these elements, in the same method. Most of those were relaxed by a learned potential and then loosely by DFT, which in a few left the potential's cell as it was.", "In our tests the cohesive energies of 22 transition metals missed by 0.4 eV per atom on average, and a compound carries its elements' errors in proportion.", "The states at the Fermi level are averaged over about 0.1 eV.", "A label such as Pd1 counts that element's sites, in the structure's order.", "The formation energy is relative to hcp Zn, fcc Pd (ferromagnetic in r²SCAN, unlike the real metal; the moments lower that metal by about 10 meV per Pd atom) and trigonal Se.", "Our list of phases has no other structure of this formula, so none was compared."], "values": {"formation_energy_eV_per_atom": -0.37, "energy_above_hull_meV_per_atom": 173, "cohesive_energy_eV_per_atom": 3.25, "band_gap_eV": 0.0, "states_at_fermi_level_per_eV_per_atom": 0.11, "unenhanced_sommerfeld_coefficient_mJ_per_K2_per_mol_of_atoms": 0.27, "density_g_per_cm3": 7.31, "volume_Å3_per_atom": 19.51, "magnetic_order": "none", "dimensions_of_bonding": 3, "is_polar": false, "nearest_neighbours_Å": {"Pd–Se": 2.45, "Zn–Se": 2.74}, "neighbours": {"Zn": "3 Se at 2.74 Å and 3 Pd at 2.78 Å", "Pd1": "6 Se at 2.61 Å [PdSe₆ octahedron, angles 82 to 98°]", "Pd2": "4 Se at 2.45 Å and 2 Zn at 2.78 Å", "Se": "3 Pd (2 at 2.45 and 1 at 2.61 Å) and 1 Zn at 2.74 Å"}, "shortest_distances_of_other_pairs_Å": {"Pd–Pd": 3.71}, "lowest_mixture_of_other_formulas": [{"formula": "PdSe", "space_group": "P4_2/m", "share_of_atoms": 0.667, "formation_energy_eV_per_atom": -0.389, "structure_is_from": "the Materials Project"}, {"formula": "ZnSe", "space_group": "F-43m", "share_of_atoms": 0.333, "formation_energy_eV_per_atom": -0.851, "structure_is_from": "the Materials Project"}], "energy_above_that_mixture_meV_per_atom": 173}, "structure": {"cell": {"a": 7.417, "c": 4.915}, "sites": [["Zn", "2d", "1/3", "2/3", 0.36], ["Pd", "1a", 0, 0, 0], ["Pd", "3e", 0.5, 0, 0], ["Se", "6i", 0.1763, 0.8237, 0.7378]], "relaxed_in": "r²SCAN", "before_relaxation": {"source": "a calculated one from the Alexandria database", "space_group": "P-3m1", "cell": {"a": 7.451, "c": 4.975}, "sites": [["Zn", "2d", "1/3", "2/3", 0.3516], ["Pd", "1a", 0, 0, 0], ["Pd", "3e", 0.5, 0, 0], ["Se", "6i", 0.1753, 0.8247, 0.7371]]}}, "notes_on_the_results": {"notes": ["Through its 3 Se, Zn shares edges with 3 Pd, and corners with 3 Pd. Through its 6 Se, Pd1 shares edges with 6 Pd, and corners with 6 Zn. Through its 4 Se, Pd2 shares edges with 2 Zn and 2 Pd, and corners with 4 Pd (Pd–Se–Pd 98°).", "No lower state came from starting with parallel or opposed spins.", "Its electrons could fill whole bands, but these overlap the next by at least 0.76 eV."]}, "run_times": {"relaxation_and_ground_state": ["The learned potential PET-MAD, first guess at the structure, which DFT may not use (12 atoms): 8 s on 4 vCPUs (AMD EPYC).", "r²SCAN single point, 9 runs (12 atoms): from 14 s (180 k-points, light settings) to 30 s (36 k-points, spin-polarised) on 4 vCPUs (Intel Xeon), summing to 3.2 min.", "r²SCAN single point, 3 runs (24 atoms, spin-polarised, light settings): from 21 s (100 k-points) to 73 s (144 k-points) on 16 vCPUs (Intel Xeon), summing to 2.1 min.", "r²SCAN relaxation, 2 runs (12 atoms): 14 s (200 k-points, 5 steps) and 25 s (480 k-points, 6 steps) on 16 vCPUs (Intel Xeon).", "r²SCAN single point with band energies (12 atoms, 243 k-points, bands at 134 k-points): 9 s on 16 vCPUs (AMD EPYC).", "Together these used 60 vCPU-minutes."]}}